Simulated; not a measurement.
{"material": "P4/mmm CuAu(101) on Pnma TiSi(001)", "family": "joints between two conductors", "design": {"substrate": "TiSi", "film": "CuAu", "fit": 1}, "method": "One abrupt interface between two stoichiometric slabs in vacuum, at 0 K, with the film strained to the substrate. Indices are on the axes of each space group's standard setting. Each crystal was relaxed beforehand in r²SCAN+rVV10 in VASP. The learned potential PET-MAD ranked its faces and endings, and with D3 chose the arrangement, and but for magnetic metals and some other magnets set the film's thinning and inner displacements and each slab's far face, which DFT holds as they are. r²SCAN+rVV10 in our DFT code (PAW, 480 eV, dipole correction) relaxed up to 6 Å on each side of the interface, and the same atoms of each slab alone, for up to three pairs of endings. The values are those of the pair with the highest work of separation less the cost of its two cuts, which is the potential's less what the bare slabs gain in DFT.", "check_against_measurements": {"summary": "The works were compared with published values for 30 pairs. The 6 pairs of solid elements, whose values rest on estimated surface energies, were 0.27 J/m² off (root mean square), but the 24 of a metal on a carbide, nitride or boride, mostly measured as liquid drops and then raised by 28% (the median by which the solid metals' calculated surface energies exceed their liquids' measured surface tensions), were 1.3 J/m² too high on average, and their differences hardly beat predicting none (1.15 against 1.26 J/m²). The work functions of 41 faces, nearly all of elements, were 0.31 eV off, and 0.11 eV too low on average. Works between other compounds, and the distance, are unchecked. About a fifth of the library was added after this comparison: most of its magnets, ordered alloys and semimetals, every crystal of over 24 atoms, and those with Pr, Nd or a noble gas.", "properties": {"work of separation": {"bar": "missed, with an error in a change of 1.18 J/m², against a bar of 0.45 and 1.44 for predicting no change", "least_change_taken_as_resolved": "1.45 J/m²"}, "contact potential": {"bar": "missed, with an error in a change of 0.41 eV, against a bar of 0.30 and 0.82 for predicting no change", "least_change_taken_as_resolved": "0.45 eV"}}}, "warnings": ["Nothing tests how far the two crystals would react in time, or whether this interface could be grown. Other faces, endings or oxygen contents can give very different values."], "caution": "Some of these results are doubtful; see the notes after them.", "substrate": {"formula": "TiSi", "space_group": "Pnma", "face": "(001)", "cells_in_the_ending": 1, "outer_planes_before_relaxing": "TiSi, TiSi at 1.2 Å, TiSi at 2.5 Å", "on_the_relaxed_bare_face": "each element's outermost atom lies at a depth of 0.0 Å for Si and 0.1 Å for Ti", "bare_work_function_eV": 3.97}, "film": {"formula": "CuAu", "space_group": "P4/mmm", "face": "(101)", "cells_in_the_ending": 1, "outer_planes_before_relaxing": "CuAu, CuAu at 2.2 Å", "on_the_relaxed_bare_face": "each element's outermost atom lies at a depth of 0.0 Å for Au and 0.1 Å for Cu", "note": "The lattice lengths are the unstrained crystal's, and the bare levels the strained film's.", "bare_work_function_eV": 4.99}, "fit": "9 cells of CuAu(101) on 5 of TiSi(001), with [1-3-1] along [120], in 117.9 Å² and 208 atoms; the film is strained by +1.4% and −0.7% in the plane and −0.3% along its normal", "values": {"work_of_separation_J_per_m2": 2.91, "shortest_distance_across_A": 2.22, "contact_potential_eV": 1.02}, "standard_errors": {}, "definitions": {"work_of_separation_J_per_m2": "The energy to part the interface into two relaxed slabs, with the film still strained.", "shortest_distance_across_A": "The shortest distance between an atom of the substrate and one of the film.", "contact_potential_eV": "The film's work function less the substrate's, on the bare faces that join."}, "search": ["the learned potential PET-MAD, with D3's dispersion, relaxed 32 placings, and has a work of separation of 3.10 J/m² for this one", "TiSi ends, before relaxing and in one cell of its face, in TiSi, TiSi at 1.2 Å, TiSi at 2.5 Å", "CuAu ends, before relaxing and in one cell of its face, in CuAu, CuAu at 2.2 Å", "CuAu's (101) is (111) on the fcc-like axes that are often used for it"], "other_endings": [], "bonding": "shortest distance across 2.22 Å (Cu–Si, the film's atom first); contacts within 1.17 times their covalent radii and 0.7 Å of both atoms' shortest: Cu–Si 11.0 per nm² at 2.22–2.60 Å, Au–Si 10.2 per nm² at 2.45–2.74 Å, Au–Ti 13.6 per nm² at 2.63–3.14 Å, Cu–Ti 14.4 per nm² at 2.66–3.08 Å", "structure": {"cell_A": [[-7.254, 6.5, 0.0], [-10.881, -6.5, 0.0], [0.0, 0.0, 38.4]], "symbols": "Ti Si Si Ti Ti Si Si Ti Ti Si Si Ti Ti Si Si Ti Ti Si Si Ti Ti Si Si Ti Ti Si Si Ti Ti Si Si Ti Ti Si Si Ti Ti Si Si Ti Ti Si Si Ti Ti Si Si Ti Ti Si Si Ti Ti Si Si Ti Ti Si Si Ti Ti Si Si Ti Ti Si Si Ti Ti Si Si Ti Ti Si Si Ti Ti Si Si Ti Ti Si Si Ti Ti Si Si Ti Ti Si Si Ti Ti Si Si Ti Ti Si Si Ti Cu Au Cu Au Cu Au Cu Au Cu Au Cu Au Cu Au Cu Au Cu Au Cu Au Cu Au Cu Au Cu Au Cu Au Cu Au Cu Au Cu Au Cu Au Cu Au Cu Au Cu Au Cu Au Cu Au Cu Au Cu Au Cu Au Cu Au Cu Au Cu Au Cu Au Cu Au Cu Au Cu Au Cu Au Cu Au Cu Au Cu Au Cu Au Cu Au Cu Au Cu Au Cu Au Cu Au Cu Au Cu Au Cu Au Cu Au Cu Au Cu Au Cu Au Cu Au Cu Au Cu Au Cu Au", "substrate_atoms": 100, "positions_from_the_learned_potential_A": [[-13.6, 1.91, 7.32], [-11.79, 0.22, 7.22], [-11.79, 3.55, 8.15], [-6.35, -1.12, 8.38], [-11.79, 1.16, 9.67], [-6.35, -3.52, 9.7], [-6.35, -0.29, 10.78], [-4.53, -2.1, 10.83], [-13.6, 2.11, 12.12], [-11.79, 0.29, 12.2], [-11.79, 3.54, 13.25], [-6.35, -1.17, 13.3], [-11.79, 1.15, 14.59], [-6.35, -3.54, 14.68], [-6.35, -0.28, 15.67], [-4.54, -2.12, 15.84], [-13.6, 2.12, 17.09], [-11.79, 0.24, 17.04], [-11.81, 3.53, 18.3], [-6.37, -1.21, 18.1], [-9.98, 1.91, 7.32], [-8.16, 0.22, 7.22], [-8.16, 3.55, 8.15], [-2.72, -1.12, 8.38], [-8.16, 1.16, 9.67], [-9.98, 2.98, 9.7], [-2.72, -0.29, 10.78], [-8.16, 4.4, 10.83], [-9.97, 2.11, 12.12], [-8.16, 0.29, 12.2], [-8.16, 3.54, 13.25], [-2.72, -1.16, 13.31], [-8.17, 1.16, 14.59], [-9.98, 2.97, 14.68], [-2.72, -0.3, 15.7], [-8.16, 4.38, 15.86], [-9.97, 2.14, 17.08], [-8.17, 0.3, 17.09], [-8.15, 3.48, 18.31], [-2.71, -1.17, 18.22], [-6.35, 1.91, 7.32], [-4.53, 0.22, 7.22], [-4.54, 3.55, 8.15], [-6.35, 5.38, 8.38], [-4.54, 1.16, 9.67], [-6.35, 2.98, 9.7], [-17.23, -0.29, 10.78], [-15.41, -2.1, 10.83], [-6.35, 2.11, 12.12], [-4.53, 0.29, 12.2], [-4.53, 3.54, 13.25], [-6.35, 5.34, 13.32], [-4.53, 1.15, 14.59], [-6.35, 2.96, 14.68], [-17.21, -0.3, 15.71], [-15.41, -2.14, 15.87], [-6.36, 2.12, 17.08], [-4.54, 0.29, 17.09], [-4.56, 3.46, 18.32], [-6.34, 5.29, 18.21], [-2.72, 1.91, 7.32], [-0.91, 0.22, 7.22], [-11.79, -2.95, 8.15], [-13.6, -1.12, 8.38], [-11.79, -5.34, 9.67], [-13.6, -3.52, 9.7], [-13.6, -0.29, 10.78], [-11.79, -2.1, 10.83], [-2.72, 2.11, 12.12], [-0.91, 0.29, 12.2], [-11.79, -2.96, 13.25], [-13.6, -1.17, 13.31], [-11.78, -5.35, 14.6], [-13.6, -3.55, 14.69], [-13.62, -0.31, 15.69], [-11.79, -2.15, 15.86], [-2.71, 2.1, 17.11], [-0.9, 0.27, 17.08], [-11.76, -3.04, 18.34], [-13.61, -1.22, 18.19], [-9.98, -4.59, 7.32], [-15.42, 0.22, 7.22], [-8.16, -2.95, 8.15], [-9.98, -1.12, 8.38], [-15.42, 1.16, 9.67], [-9.98, -3.52, 9.7], [-9.97, -0.29, 10.78], [-8.16, -2.1, 10.83], [-9.97, -4.39, 12.12], [-15.41, 0.29, 12.2], [-8.16, -2.96, 13.25], [-9.97, -1.17, 13.3], [-15.41, 1.15, 14.6], [-9.97, -3.54, 14.68], [-9.96, -0.3, 15.67], [-8.16, -2.13, 15.86], [-9.97, -4.38, 17.08], [-15.4, 0.29, 17.14], [-8.16, -3.05, 18.33], [-9.96, -1.23, 18.16], [-12.25, -1.51, 31.09], [-10.22, 0.32, 31.18], [-11.57, 0.94, 28.97], [-10.76, -1.58, 28.9], [-12.1, -0.93, 26.74], [-10.09, 0.87, 26.74], [-11.46, 1.6, 24.59], [-10.59, -0.94, 24.61], [-11.8, -0.24, 22.45], [-9.91, 1.67, 22.55], [-11.76, 1.36, 18.97], [-10.15, 0.11, 20.41], [-9.43, -2.23, 31.09], [-7.4, -0.4, 31.18], [-8.74, 0.22, 28.97], [-7.94, -2.31, 28.9], [-9.28, -1.66, 26.74], [-7.26, 0.15, 26.74], [-8.48, 0.84, 24.53], [-7.76, -1.72, 24.59], [-9.06, -0.91, 22.53], [-7.08, 0.91, 22.01], [-7.94, 1.07, 19.26], [-7.85, -1.42, 20.3], [-5.4, 1.38, 31.09], [-14.25, -3.29, 31.18], [-4.71, 3.83, 28.97], [-3.91, 1.3, 28.9], [-5.25, 1.95, 26.74], [-14.12, -2.74, 26.74], [-15.45, -2.0, 24.48], [-3.76, 1.99, 24.54], [-4.89, 2.69, 22.2], [-13.84, -2.0, 22.32], [-15.37, -1.51, 20.22], [-13.72, -3.68, 19.99], [-6.61, -2.95, 31.09], [-4.58, -1.12, 31.18], [-5.92, -0.51, 28.97], [-5.12, -3.03, 28.9], [-6.46, -2.38, 26.74], [-4.44, -0.57, 26.74], [-5.85, 0.17, 24.53], [-4.94, -2.37, 24.54], [-6.32, -1.64, 22.4], [-4.34, 0.18, 22.45], [-4.79, 1.07, 19.24], [-4.77, -1.44, 20.27], [-2.58, 0.66, 31.09], [-11.43, -4.01, 31.18], [-12.77, -3.39, 28.97], [-1.09, 0.58, 28.9], [-2.43, 1.23, 26.74], [-11.29, -3.46, 26.74], [-12.61, -2.72, 24.55], [-11.78, -5.21, 24.54], [-2.21, 1.96, 22.34], [-11.03, -2.88, 22.4], [-11.89, -1.77, 20.27], [-11.46, -5.48, 19.41], [-11.04, 2.82, 31.09], [-9.01, 4.66, 31.18], [-3.1, -1.23, 28.97], [-9.55, 2.75, 28.9], [-10.89, 3.4, 26.74], [-8.88, 5.2, 26.74], [-2.95, -0.53, 24.59], [-9.35, 3.43, 24.58], [-10.64, 4.19, 22.35], [-1.41, -0.53, 22.48], [-2.77, 0.23, 20.44], [-9.88, 2.97, 20.04], [-17.89, -0.07, 31.09], [-8.61, -4.73, 31.18], [-9.95, -4.12, 28.97], [-16.41, -0.14, 28.9], [-10.49, -5.99, 26.74], [-8.47, -4.18, 26.74], [-9.72, -3.47, 24.55], [-16.31, 0.5, 24.52], [-10.25, -5.35, 21.85], [-8.27, -3.54, 22.19], [-9.94, -3.31, 20.0], [-15.83, 1.03, 19.52], [-8.22, 2.1, 31.09], [-6.19, 3.93, 31.18], [-7.54, 4.55, 28.97], [-6.73, 2.03, 28.9], [-8.07, 2.68, 26.74], [-6.06, 4.48, 26.74], [-7.36, 5.21, 24.58], [-6.56, 2.69, 24.42], [-8.0, 3.39, 22.2], [-6.0, 5.08, 22.28], [-8.11, 5.01, 20.21], [-6.36, 3.01, 20.09], [-15.07, -0.79, 31.09], [-13.04, 1.04, 31.18], [-14.39, 1.66, 28.97], [-13.58, -0.86, 28.9], [-14.92, -0.21, 26.74], [-12.91, 1.59, 26.74], [-14.25, 2.29, 24.48], [-13.46, -0.21, 24.53], [-15.0, 0.44, 22.36], [-12.71, 2.34, 22.31], [-6.38, -3.62, 19.86], [-13.37, 0.28, 20.49]], "relaxed_positions_A": [[-13.6, 1.91, 7.32], [-11.79, 0.22, 7.22], [-11.79, 3.55, 8.15], [-6.35, -1.12, 8.38], [-11.79, 1.16, 9.67], [-6.35, -3.52, 9.7], [-6.35, -0.29, 10.78], [-4.53, -2.1, 10.83], [-13.6, 2.11, 12.12], [-11.79, 0.29, 12.2], [-11.79, 3.54, 13.25], [-6.35, -1.16, 13.31], [-11.8, 1.15, 14.6], [-6.35, -3.53, 14.7], [-6.35, -0.28, 15.69], [-4.54, -2.11, 15.86], [-13.6, 2.12, 17.11], [-11.79, 0.24, 17.07], [-11.81, 3.52, 18.33], [-6.36, -1.19, 18.16], [-9.98, 1.91, 7.32], [-8.16, 0.22, 7.22], [-8.16, 3.55, 8.15], [-2.72, -1.12, 8.38], [-8.16, 1.16, 9.67], [-9.98, 2.98, 9.7], [-2.72, -0.29, 10.78], [-8.16, 4.4, 10.83], [-9.97, 2.11, 12.12], [-8.16, 0.29, 12.2], [-8.16, 3.54, 13.25], [-2.72, -1.15, 13.32], [-8.17, 1.16, 14.6], [-9.98, 2.97, 14.7], [-2.72, -0.29, 15.71], [-8.17, 4.38, 15.87], [-9.97, 2.14, 17.1], [-8.17, 0.28, 17.12], [-8.16, 3.49, 18.36], [-2.73, -1.16, 18.27], [-6.35, 1.91, 7.32], [-4.53, 0.22, 7.22], [-4.54, 3.55, 8.15], [-6.35, 5.38, 8.38], [-4.54, 1.16, 9.67], [-6.35, 2.98, 9.7], [-17.23, -0.29, 10.78], [-15.41, -2.1, 10.83], [-6.35, 2.11, 12.12], [-4.53, 0.29, 12.2], [-4.53, 3.54, 13.25], [-6.34, 5.35, 13.32], [-4.53, 1.16, 14.61], [-6.35, 2.97, 14.7], [-17.22, -0.29, 15.74], [-15.42, -2.13, 15.88], [-6.37, 2.12, 17.12], [-4.53, 0.29, 17.13], [-4.56, 3.47, 18.36], [-6.34, 5.3, 18.27], [-2.72, 1.91, 7.32], [-0.91, 0.22, 7.22], [-11.79, -2.95, 8.15], [-13.6, -1.12, 8.38], [-11.79, -5.34, 9.67], [-13.6, -3.52, 9.7], [-13.6, -0.29, 10.78], [-11.79, -2.1, 10.83], [-2.72, 2.11, 12.12], [-0.91, 0.29, 12.2], [-11.79, -2.96, 13.25], [-13.6, -1.16, 13.31], [-11.79, -5.35, 14.61], [-13.6, -3.53, 14.71], [-13.61, -0.3, 15.7], [-11.79, -2.13, 15.86], [-2.72, 2.13, 17.12], [-0.91, 0.26, 17.11], [-11.76, -3.03, 18.37], [-13.6, -1.19, 18.25], [-9.98, -4.59, 7.32], [-15.42, 0.22, 7.22], [-8.16, -2.95, 8.15], [-9.98, -1.12, 8.38], [-15.42, 1.16, 9.67], [-9.98, -3.52, 9.7], [-9.97, -0.29, 10.78], [-8.16, -2.1, 10.83], [-9.97, -4.39, 12.12], [-15.41, 0.29, 12.2], [-8.16, -2.96, 13.25], [-9.97, -1.16, 13.31], [-15.42, 1.15, 14.61], [-9.97, -3.53, 14.7], [-9.97, -0.29, 15.69], [-8.16, -2.12, 15.86], [-9.96, -4.36, 17.11], [-15.4, 0.27, 17.15], [-8.16, -3.03, 18.36], [-9.97, -1.21, 18.2], [-12.26, -1.55, 31.15], [-10.23, 0.28, 31.24], [-11.58, 0.9, 29.02], [-10.78, -1.62, 28.96], [-12.12, -0.97, 26.8], [-10.1, 0.83, 26.8], [-11.48, 1.6, 24.65], [-10.6, -0.95, 24.67], [-11.79, -0.24, 22.52], [-9.91, 1.66, 22.62], [-11.75, 1.33, 19.01], [-10.15, 0.09, 20.47], [-9.44, -2.27, 31.15], [-7.41, -0.44, 31.24], [-8.76, 0.18, 29.02], [-7.96, -2.35, 28.96], [-9.29, -1.7, 26.8], [-7.28, 0.11, 26.8], [-8.47, 0.84, 24.58], [-7.75, -1.72, 24.65], [-9.06, -0.92, 22.6], [-7.09, 0.91, 22.05], [-7.98, 1.06, 19.27], [-7.85, -1.44, 20.36], [-5.41, 1.34, 31.15], [-14.26, -3.33, 31.24], [-4.73, 3.79, 29.02], [-3.93, 1.26, 28.96], [-5.26, 1.91, 26.8], [-14.13, -2.78, 26.8], [-15.44, -2.0, 24.55], [-3.77, 1.98, 24.6], [-4.89, 2.68, 22.26], [-13.83, -2.0, 22.37], [-15.36, -1.52, 20.28], [-13.71, -3.7, 20.02], [-6.62, -2.99, 31.15], [-4.59, -1.16, 31.24], [-5.94, -0.55, 29.02], [-5.14, -3.07, 28.96], [-6.47, -2.42, 26.8], [-4.46, -0.61, 26.8], [-5.87, 0.18, 24.59], [-4.93, -2.36, 24.58], [-6.32, -1.63, 22.47], [-4.35, 0.17, 22.52], [-4.76, 1.05, 19.26], [-4.76, -1.45, 20.34], [-2.59, 0.62, 31.15], [-11.44, -4.05, 31.24], [-12.79, -3.43, 29.02], [-1.11, 0.54, 28.96], [-2.44, 1.19, 26.8], [-11.31, -3.5, 26.8], [-12.62, -2.72, 24.61], [-11.77, -5.2, 24.58], [-2.23, 1.98, 22.41], [-11.0, -2.91, 22.48], [-11.89, -1.79, 20.35], [-11.47, -5.52, 19.43], [-11.05, 2.78, 31.15], [-9.02, 4.62, 31.24], [-3.12, -1.27, 29.02], [-9.57, 2.71, 28.96], [-10.91, 3.36, 26.8], [-8.89, 5.16, 26.8], [-2.94, -0.53, 24.65], [-9.35, 3.42, 24.64], [-10.61, 4.19, 22.41], [-1.39, -0.51, 22.55], [-2.77, 0.24, 20.53], [-9.88, 2.93, 20.09], [-17.91, -0.11, 31.15], [-8.62, -4.77, 31.24], [-9.97, -4.16, 29.02], [-16.42, -0.18, 28.96], [-10.5, -6.03, 26.8], [-8.49, -4.22, 26.8], [-9.7, -3.47, 24.63], [-16.3, 0.5, 24.59], [-10.22, -5.37, 21.8], [-8.27, -3.55, 22.25], [-9.96, -3.36, 20.03], [-15.8, 1.01, 19.51], [-8.23, 2.06, 31.15], [-6.2, 3.89, 31.24], [-7.55, 4.51, 29.02], [-6.75, 1.99, 28.96], [-8.09, 2.64, 26.8], [-6.07, 4.44, 26.8], [-7.35, 5.22, 24.66], [-6.56, 2.7, 24.46], [-8.01, 3.39, 22.24], [-6.01, 5.07, 22.34], [-8.14, 5.0, 20.28], [-6.37, 2.96, 20.14], [-15.08, -0.83, 31.15], [-13.05, 1.0, 31.24], [-14.4, 1.62, 29.02], [-13.6, -0.9, 28.96], [-14.94, -0.25, 26.8], [-12.92, 1.55, 26.8], [-14.24, 2.29, 24.54], [-13.47, -0.21, 24.57], [-15.02, 0.43, 22.42], [-12.7, 2.36, 22.36], [-6.38, -3.64, 19.88], [-13.37, 0.28, 20.56]], "largest_force_eV_per_A": 0.018}, "notes_on_the_results": {"warnings": ["The joined cell has rearranged, moving an atom of Cu in CuAu by 1.6 Å, and another search could end elsewhere.", "The calculated cell of CuAu differs in shape from its measured one by over 5%, so the fit and the strains may not be the real crystal's."]}, "run_times": ["structure search with the learned potential PET-MAD and D3 (208 atoms): 366 s on 16 vCPUs (AMD EPYC).", "r²SCAN+rVV10 relaxation of a slab in our DFT code, 3 runs (100 to 208 atoms): 136 to 760 s each on 16 vCPUs (AMD EPYC, Intel Xeon).", "r²SCAN+rVV10 single point of a slab in our DFT code (208 atoms): 830 s on 60 vCPUs (Intel Xeon).", "r²SCAN+rVV10 single point of a slab in our DFT code, 2 runs (100 to 108 atoms): 103 to 354 s each on 16 vCPUs (AMD EPYC)."]}